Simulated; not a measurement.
{"material": "amorphous Ti₀.₉Hf₀.₁O₂ on monolayer MoS₂", "family": "amorphous insulators on monolayer channels", "design": {"channel": "MoS2", "host": "Ti", "guest": "Hf", "share": 0.1, "nitrogen": 0}, "what": "one periodic stack of amorphous Ti₀.₉Hf₀.₁O₂ and monolayer MoS₂, with two interfaces", "formula": "Hf4Mo12Ti34H8O80S24", "method": "A stack is periodic, with one perfect trigonal prismatic sheet of 12 formula units between the two faces of a film of the insulator. The film was melted and quenched alone by the learned potential PET-MAD, with every mass set to 25 u, and four hydrogens on each face, which extra anions balance (two H₂O in an oxide). Restraints kept it within 21 Å, the anions apart, and each hydrogen on an anion near its face. That potential, with D3's dispersion, laid the sheet on the film and set the stack's height. Then r²SCAN+rVV10 relaxed its atoms for up to about eight steps at Γ, and r²SCAN at one other k-point lined up the sheet and the film's middle by the potentials at their atoms. The insulator's edges are medians over 6 cells of the glass alone, which PET-MAD quenched and r²SCAN relaxed. They are from PBE0 with 1/ε∞ of exact exchange, in one snapshot of PET-MAD's zero-point and 300 K vibrations. The sheet is cut from the 2H crystal, as r²SCAN+rVV10 relaxes that. Its edges are the free sheet's in HSE06, each moved as spin–orbit coupling moves r²SCAN's. The code is our DFT code, but for the crystal, the spin–orbit shifts and the glass's ε∞, which are VASP's.", "check_against_measurements": {"summary": "This method failed its check, against 20 barriers for holes by photoemission on MoS₂ and WS₂ of one or more layers. A change of insulator was 1.31 eV off (root mean square), where 0.5 was allowed and predicting no change gives 1.28. The values were 1.0 eV off, and the worst, one each of TiO₂ and ZnO, 2.5 eV. Three changes of channel on silica were 0.95 eV off, against 0.57. Six conduction edges by internal photoemission were from 0.4 eV too low to 1.4 eV too high. These figures are from before hydrogen was tethered to the anions in the melt. The channel's gap, which the barrier for electrons subtracts, is unchecked, as are the density, the permittivity and the bonds.", "properties": {}}, "caveats": ["The barriers rest on the dipoles of the film's faces, which the potential and the assumed amount of hydrogen set, and the standard errors leave that out. The potential feels no long-range field, and nothing keeps a film unpolarised. So a stack's barriers are for the film's middle, between faces whose own can differ by 2 eV. An insulator that is grown on a sheet may meet it quite differently, and its screening of the sheet's gap isn't included.", "A stack has a gap if r²SCAN gives it over 0.3 eV at its one k-point. The others are averaged in, and the mean is unsound if they are the majority.", "By our own rule, a cell is partly crystallised if its cations' strongest Bragg peak is over half a perfect crystal's. Glassy ones have 0.15 to 0.4 of it, and some lie between.", "The hybrid's gaps of these glasses can miss those of real films by about 2 eV either way. Silica's is 9.9 eV against a measured 8.9 (Afanas'ev and Stesmans, 2000).", "The quick quench leaves defects in some films, such as molecules of water, or silicon with under four anions."], "against_photoemission": "This very pair wasn't compared. In the check's TiO₂ on monolayer MoS₂, the barrier for holes is within 0.1 eV of one group's measured value. In the check's TiO₂ on multilayer MoS₂, the barrier for holes is 2.49 eV above one group's measured value. Those two groups' measurements conflict by about 2.5 eV, once the calculated change with thickness is allowed for. This design may miss by another amount.", "this_stack": {"electron_barrier_ev": 0.729, "hole_barrier_ev": 1.854, "r2scan_gap_at_one_k_point_ev": 1.935}, "mean_of_all_stacks": {"electron_barrier_ev": 0.544, "hole_barrier_ev": 2.038, "percent_with_a_gap": 100.0}, "partly_crystallised": false, "strongest_bragg_peak_of_the_cations": 0.319, "closest_pair_across_without_hydrogen": {"atoms": "S–O", "angstrom": 2.79}, "hydrogens_on_no_anion": 0, "oxygens_with_two_or_more_hydrogens": 0, "quench_ps": 15.0, "structure_from_learned_potential": {"lattice_angstrom": [[11.0, 0.0, 0.0], [-5.5, 9.526, 0.0], [0.0, 0.0, 22.704]], "sites_fractional": [["Mo", 0.1639, 0.6474, 0.0701], ["S", 0.8295, 0.3127, 0.0026], ["S", 0.8298, 0.3151, 0.1395], ["Mo", 0.3298, 0.9802, 0.0708], ["S", 0.9964, 0.6466, 0.0015], ["S", 0.9945, 0.6468, 0.1364], ["Mo", 0.163, 0.1459, 0.071], ["S", 0.83, 0.8145, 0.0023], ["S", 0.8303, 0.8133, 0.1389], ["Mo", 0.3295, 0.4807, 0.0713], ["S", 0.9964, 0.1459, 0.0033], ["S", 0.997, 0.1472, 0.14], ["Mo", 0.4963, 0.8137, 0.071], ["S", 0.164, 0.4803, 0.0028], ["S", 0.1633, 0.4817, 0.1396], ["Mo", 0.4973, 0.3136, 0.0705], ["S", 0.1644, 0.9812, 0.0018], ["S", 0.1628, 0.9795, 0.139], ["Mo", 0.6628, 0.6465, 0.0705], ["S", 0.3297, 0.3139, 0.0022], ["S", 0.3304, 0.3139, 0.1391], ["Mo", 0.8301, 0.9802, 0.0714], ["S", 0.4943, 0.646, 0.0029], ["S", 0.4968, 0.6473, 0.1395], ["Mo", 0.6637, 0.1474, 0.0714], ["S", 0.3308, 0.8146, 0.002], ["S", 0.3294, 0.8143, 0.1393], ["Mo", 0.8281, 0.479, 0.0699], ["S", 0.4979, 0.1463, 0.0028], ["S", 0.4964, 0.1474, 0.1394], ["Mo", 0.9969, 0.8147, 0.0698], ["S", 0.6625, 0.4802, 0.0014], ["S", 0.6632, 0.4805, 0.1389], ["Mo", 0.9965, 0.3138, 0.0713], ["S", 0.6637, 0.9806, 0.0029], ["S", 0.6633, 0.9807, 0.1397], ["O", 0.254, 0.1529, 0.6324], ["Ti", 0.0648, 0.7618, 0.7665], ["Ti", 0.2834, 0.0741, 0.3754], ["O", 0.587, 0.5062, 0.605], ["O", 0.7084, 0.3307, 0.8051], ["O", 0.9287, 0.4215, 0.6979], ["O", 0.0117, 0.6057, 0.815], ["O", 0.4906, 0.9282, 0.8409], ["O", 0.5248, 0.0551, 0.5959], ["O", 0.5367, 0.278, 0.6674], ["Ti", 0.327, 0.6818, 0.4748], ["O", 0.8883, 0.955, 0.8419], ["Ti", 0.3988, 0.4846, 0.7676], ["O", 0.7713, 0.2539, 0.3546], ["O", 0.1015, 0.0453, 0.4131], ["Ti", 0.4262, 0.8737, 0.7655], ["Ti", 0.542, 0.348, 0.463], ["O", 0.5191, 0.2903, 0.5442], ["O", 0.5268, 0.7424, 0.484], ["Ti", 0.3527, 0.8733, 0.608], ["Ti", 0.5604, 0.6344, 0.541], ["Ti", 0.7222, 0.1281, 0.5725], ["O", 0.201, 0.8983, 0.5801], ["O", 0.9893, 0.5198, 0.3698], ["Ti", 0.9273, 0.8732, 0.4252], ["O", 0.9527, 0.3946, 0.4672], ["O", 0.048, 0.1843, 0.7729], ["Ti", 0.9784, 0.3414, 0.3741], ["O", 0.7871, 0.0416, 0.7543], ["Ti", 0.9302, 0.6076, 0.3138], ["Ti", 0.8759, 0.4618, 0.7744], ["Ti", 0.3746, 0.2829, 0.8504], ["O", 0.5987, 0.4439, 0.3841], ["O", 0.1994, 0.161, 0.318], ["O", 0.1626, 0.695, 0.4606], ["O", 0.1986, 0.9064, 0.3396], ["Ti", 0.1511, 0.9547, 0.6582], ["O", 0.8959, 0.1583, 0.4121], ["O", 0.3298, 0.9888, 0.6734], ["Ti", 0.7382, 0.4596, 0.5672], ["O", 0.8965, 0.6814, 0.3859], ["O", 0.2353, 0.6835, 0.6308], ["O", 0.956, 0.3382, 0.791], ["Ti", 0.5602, 0.7676, 0.3971], ["O", 0.8286, 0.711, 0.284], ["Ti", 0.8488, 0.9251, 0.5594], ["O", 0.0903, 0.4401, 0.5962], ["Ti", 0.915, 0.2264, 0.7228], ["Ti", 0.6297, 0.3027, 0.3487], ["O", 0.5215, 0.0782, 0.7573], ["O", 0.3108, 0.0024, 0.4475], ["O", 0.6785, 0.0832, 0.4975], ["O", 0.3587, 0.8343, 0.5281], ["O", 0.0844, 0.9562, 0.7366], ["O", 0.3578, 0.2562, 0.432], ["O", 0.7691, 0.3152, 0.5775], ["Hf", 0.6887, 0.9294, 0.8349], ["Hf", 0.6749, 0.9134, 0.6877], ["O", 0.7679, 0.7968, 0.6787], ["O", 0.0972, 0.8832, 0.8358], ["Ti", 0.0951, 0.3192, 0.8341], ["Ti", 0.7096, 0.1177, 0.4189], ["O", 0.367, 0.6829, 0.3986], ["Ti", 0.2717, 0.3527, 0.4616], ["O", 0.5668, 0.5485, 0.7312], ["Ti", 0.2905, 0.5392, 0.6304], ["O", 0.8498, 0.6195, 0.7474], ["O", 0.0017, 0.3012, 0.9018], ["Ti", 0.054, 0.0347, 0.8092], ["Ti", 0.0382, 0.3487, 0.5245], ["Ti", 0.5409, 0.1177, 0.6749], ["O", 0.7304, 0.139, 0.6703], ["O", 0.1542, 0.3409, 0.4046], ["O", 0.4796, 0.886, 0.6792], ["O", 0.0154, 0.8051, 0.4791], ["O", 0.5612, 0.6644, 0.3305], ["O", 0.2401, 0.781, 0.7646], ["O", 0.4889, 0.4782, 0.8535], ["O", 0.4695, 0.4773, 0.4904], ["O", 0.0323, 0.223, 0.6678], ["O", 0.6305, 0.7564, 0.8844], ["Ti", 0.0262, 0.1239, 0.357], ["Ti", 0.4412, 0.3176, 0.6109], ["O", 0.7563, 0.461, 0.2993], ["O", 0.7357, 0.4944, 0.4857], ["O", 0.2598, 0.4729, 0.8237], ["O", 0.7162, 0.7368, 0.4161], ["O", 0.3018, 0.3798, 0.6074], ["O", 0.0099, 0.2643, 0.3119], ["Hf", 0.9483, 0.5862, 0.4565], ["O", 0.9493, 0.5746, 0.5493], ["O", 0.8164, 0.5533, 0.6383], ["O", 0.9197, 0.1737, 0.5613], ["O", 0.1454, 0.2453, 0.5194], ["O", 0.3567, 0.3011, 0.7724], ["Ti", 0.7274, 0.6207, 0.6899], ["O", 0.4584, 0.1836, 0.8689], ["O", 0.7265, 0.1204, 0.8678], ["O", 0.0647, 0.7557, 0.6779], ["Ti", 0.2071, 0.8688, 0.4972], ["O", 0.1803, 0.1842, 0.8631], ["O", 0.0121, 0.9905, 0.6045], ["O", 0.2391, 0.5012, 0.5002], ["O", 0.0815, 0.6793, 0.265], ["Hf", 0.0137, 0.5712, 0.6324], ["O", 0.4608, 0.663, 0.5986], ["O", 0.8776, 0.9551, 0.482], ["O", 0.6121, 0.95, 0.3844], ["O", 0.8985, 0.9452, 0.3473], ["O", 0.7098, 0.9456, 0.5971], ["O", 0.3079, 0.5217, 0.7072], ["O", 0.454, 0.1697, 0.3307], ["O", 0.7489, 0.7356, 0.551], ["O", 0.6053, 0.2346, 0.4298], ["Ti", 0.6933, 0.6248, 0.3506], ["Ti", 0.5934, 0.1517, 0.8341], ["Ti", 0.1178, 0.1961, 0.6058], ["O", 0.5594, 0.8043, 0.7656], ["H", 0.8734, 0.8119, 0.2918], ["H", 0.255, 0.2413, 0.2936], ["H", 0.2084, 0.858, 0.306], ["H", 0.0795, 0.674, 0.2225], ["H", 0.8996, 0.2411, 0.8963], ["H", 0.7095, 0.7573, 0.9031], ["H", 0.0808, 0.8393, 0.8739], ["H", 0.5327, 0.5724, 0.8719]]}, "structure_after_r2scan": {"lattice_angstrom": [[11.0, 0.0, 0.0], [-5.5, 9.526, 0.0], [0.0, 0.0, 22.704]], "sites_fractional": [["Mo", 0.1858, 0.6115, 0.068], ["S", 0.8485, 0.2765, 0.0019], ["S", 0.8512, 0.2789, 0.1386], ["Mo", 0.3509, 0.9444, 0.0682], ["S", 0.0173, 0.6095, 0.9991], ["S", 0.0182, 0.6118, 0.1348], ["Mo", 0.1838, 0.1112, 0.0676], ["S", 0.8497, 0.7782, 0.9991], ["S", 0.8521, 0.7783, 0.1367], ["Mo", 0.3514, 0.445, 0.0694], ["S", 0.0166, 0.1125, 0.9996], ["S", 0.0183, 0.1111, 0.1373], ["Mo", 0.5178, 0.7781, 0.069], ["S", 0.1857, 0.4443, 0.0005], ["S", 0.1848, 0.4456, 0.138], ["Mo", 0.5179, 0.2778, 0.0686], ["S", 0.185, 0.9451, 0.9985], ["S", 0.1833, 0.9444, 0.1364], ["Mo", 0.684, 0.6111, 0.0685], ["S", 0.3525, 0.2799, 0.9993], ["S", 0.3501, 0.2764, 0.1371], ["Mo", 0.8511, 0.9452, 0.0685], ["S", 0.5163, 0.6107, 0.0005], ["S", 0.5185, 0.6117, 0.138], ["Mo", 0.6838, 0.111, 0.0703], ["S", 0.3522, 0.7781, 0.9993], ["S", 0.3507, 0.7783, 0.1373], ["Mo", 0.8494, 0.4438, 0.0687], ["S", 0.5195, 0.1112, 0.0003], ["S", 0.5156, 0.1107, 0.138], ["Mo", 0.0177, 0.7786, 0.0671], ["S", 0.6838, 0.4442, 0.9994], ["S", 0.6835, 0.4446, 0.1376], ["Mo", 0.0177, 0.2785, 0.0692], ["S", 0.684, 0.9464, 0.0006], ["S", 0.6848, 0.9437, 0.1382], ["O", 0.2388, 0.1621, 0.6364], ["Ti", 0.0721, 0.779, 0.7717], ["Ti", 0.2684, 0.0799, 0.3735], ["O", 0.5689, 0.4941, 0.5906], ["O", 0.717, 0.3432, 0.8075], ["O", 0.9299, 0.4452, 0.7009], ["O", 0.0252, 0.622, 0.8189], ["O", 0.4977, 0.9431, 0.8431], ["O", 0.523, 0.0626, 0.5976], ["O", 0.5265, 0.284, 0.6632], ["Ti", 0.3164, 0.6955, 0.4775], ["O", 0.8947, 0.9706, 0.8419], ["Ti", 0.4075, 0.4955, 0.767], ["O", 0.7639, 0.2645, 0.3573], ["O", 0.0823, 0.0539, 0.4131], ["Ti", 0.4321, 0.8891, 0.7677], ["Ti", 0.5204, 0.3394, 0.4639], ["O", 0.4524, 0.2546, 0.5373], ["O", 0.513, 0.7471, 0.4854], ["Ti", 0.3483, 0.8863, 0.6104], ["Ti", 0.5469, 0.6313, 0.5395], ["Ti", 0.7215, 0.1452, 0.574], ["O", 0.1867, 0.9014, 0.583], ["O", 0.9773, 0.5296, 0.3703], ["Ti", 0.912, 0.8814, 0.4259], ["O", 0.9404, 0.4049, 0.4691], ["O", 0.0548, 0.201, 0.773], ["Ti", 0.9716, 0.3515, 0.3731], ["O", 0.7908, 0.0586, 0.7562], ["Ti", 0.9072, 0.6073, 0.3136], ["Ti", 0.8862, 0.4779, 0.7793], ["Ti", 0.3834, 0.2992, 0.8526], ["O", 0.5891, 0.4461, 0.3823], ["O", 0.1815, 0.1625, 0.3163], ["O", 0.1448, 0.699, 0.4661], ["O", 0.1814, 0.9123, 0.3388], ["Ti", 0.1458, 0.9685, 0.6589], ["O", 0.8919, 0.169, 0.4119], ["O", 0.3266, 0.0019, 0.6728], ["Ti", 0.7403, 0.4843, 0.5688], ["O", 0.876, 0.6839, 0.3861], ["O", 0.2351, 0.6979, 0.6351], ["O", 0.9674, 0.3569, 0.7919], ["Ti", 0.5449, 0.7789, 0.3996], ["O", 0.7932, 0.702, 0.2853], ["Ti", 0.8357, 0.9206, 0.5609], ["O", 0.0855, 0.4633, 0.5958], ["Ti", 0.9168, 0.2405, 0.7254], ["Ti", 0.6158, 0.3051, 0.347], ["O", 0.5228, 0.0921, 0.759], ["O", 0.2885, 0.0069, 0.4472], ["O", 0.6774, 0.0989, 0.4992], ["O", 0.3492, 0.848, 0.529], ["O", 0.0871, 0.9713, 0.739], ["O", 0.3437, 0.2629, 0.4254], ["O", 0.7487, 0.3275, 0.5795], ["Hf", 0.6944, 0.9419, 0.8368], ["Hf", 0.678, 0.9314, 0.6888], ["O", 0.7795, 0.8233, 0.6812], ["O", 0.1082, 0.9038, 0.8395], ["Ti", 0.1074, 0.3345, 0.8349], ["Ti", 0.7038, 0.1293, 0.4204], ["O", 0.3539, 0.7108, 0.4009], ["Ti", 0.261, 0.3599, 0.4584], ["O", 0.5743, 0.564, 0.7278], ["Ti", 0.2853, 0.5484, 0.6317], ["O", 0.8592, 0.6445, 0.7592], ["O", 0.0086, 0.3103, 0.9013], ["Ti", 0.0611, 0.0513, 0.81], ["Ti", 0.0373, 0.3695, 0.5243], ["Ti", 0.539, 0.1306, 0.676], ["O", 0.7306, 0.1548, 0.6718], ["O", 0.1481, 0.3624, 0.4028], ["O", 0.4803, 0.9005, 0.6811], ["O", 0.9991, 0.8119, 0.4787], ["O", 0.5366, 0.6675, 0.336], ["O", 0.2469, 0.7993, 0.766], ["O", 0.505, 0.4932, 0.8524], ["O", 0.458, 0.4817, 0.4838], ["O", 0.0278, 0.2406, 0.667], ["O", 0.6397, 0.7662, 0.8842], ["Ti", 0.0069, 0.1252, 0.3551], ["Ti", 0.4208, 0.3125, 0.6071], ["O", 0.7471, 0.4526, 0.2948], ["O", 0.7195, 0.4894, 0.4864], ["O", 0.2746, 0.4871, 0.8251], ["O", 0.7009, 0.7451, 0.4192], ["O", 0.2883, 0.3864, 0.6047], ["O", 0.9978, 0.2716, 0.3108], ["Hf", 0.9324, 0.5931, 0.4559], ["O", 0.939, 0.5937, 0.5523], ["O", 0.807, 0.5701, 0.6439], ["O", 0.9187, 0.1992, 0.5637], ["O", 0.1346, 0.2539, 0.5171], ["O", 0.3663, 0.3134, 0.7736], ["Ti", 0.7498, 0.652, 0.7003], ["O", 0.4658, 0.1989, 0.871], ["O", 0.734, 0.1339, 0.8693], ["O", 0.06, 0.7685, 0.6831], ["Ti", 0.1914, 0.876, 0.499], ["O", 0.1879, 0.2017, 0.8634], ["O", 0.0042, 0.0001, 0.6037], ["O", 0.2345, 0.5117, 0.5001], ["O", 0.0563, 0.6982, 0.264], ["Hf", 0.0115, 0.5909, 0.6352], ["O", 0.4557, 0.6667, 0.5991], ["O", 0.8622, 0.9621, 0.4843], ["O", 0.609, 0.9631, 0.385], ["O", 0.8792, 0.946, 0.3466], ["O", 0.71, 0.9599, 0.5979], ["O", 0.309, 0.526, 0.7078], ["O", 0.4389, 0.1722, 0.3293], ["O", 0.737, 0.7321, 0.5518], ["O", 0.5859, 0.2311, 0.4285], ["Ti", 0.6724, 0.6304, 0.355], ["Ti", 0.5991, 0.1638, 0.8363], ["Ti", 0.103, 0.2048, 0.6034], ["O", 0.5668, 0.8206, 0.7666], ["H", 0.8408, 0.8042, 0.2889], ["H", 0.2386, 0.2443, 0.2928], ["H", 0.1675, 0.8584, 0.3029], ["H", 0.0568, 0.6785, 0.2223], ["H", 0.9066, 0.2545, 0.8933], ["H", 0.7197, 0.7625, 0.8993], ["H", 0.0984, 0.8674, 0.879], ["H", 0.5397, 0.5868, 0.8708]]}, "definitions": "The barrier for holes is the channel's valence edge less the insulator's, and that for electrons is the insulator's conduction edge less the channel's. By our own rule, the glass's valence edge passes over one filled level for every 20 anions, which in oxides usually puts it 0.2 to 0.7 eV under the highest, and with nitrogen can put it further. Its conduction edge passes over up to as many empty levels that are spread over fewer than ten atoms.", "run_times": ["r²SCAN and HSE06 on the channel in our DFT code, 2 runs (3 to 12 atoms): 8 to 30 s each on 16 vCPUs (AMD EPYC, Intel Xeon).", "melt, quench and vibrations of the glass with PET-MAD, 6 runs (102 atoms): 2,514 to 2,715 s each on 4 vCPUs (AMD EPYC).", "r²SCAN relaxation of the glass in our DFT code, 6 runs (102 atoms): 183 to 696 s each on 16 vCPUs (AMD EPYC, Intel Xeon).", "levels of the glass in our DFT code, once with HSE06 and twice with dielectric-dependent PBE0, 6 runs (102 atoms): 294 to 531 s each on 16 vCPUs (AMD EPYC, Intel Xeon).", "melt and quench of the film with PET-MAD, 16 runs (126 atoms): 794 to 2,657 s each on 4 vCPUs (AMD EPYC, Intel Xeon).", "relaxation of the sheet on the film with PET-MAD and D3, 16 runs (162 atoms): 258 to 628 s each on 4 vCPUs (AMD EPYC, Intel Xeon).", "r²SCAN+rVV10 relaxation of the stack in our DFT code, 16 runs (162 atoms): 73 to 143 s each on 16 vCPUs (AMD EPYC, Intel Xeon)."]}